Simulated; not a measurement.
{"formula": "C2H6Cd3I6N2O2", "space_group": "Pnnm", "property": "electric field gradients and quadrupole couplings", "method": {"name": "r²SCAN+rVV10", "program": "dft", "known_error": "In our tests on 74 crystals, 83 quadrupole couplings of various elements lay typically 10% from the measured ones, and within 25% four times in five, though small ones can be far off."}, "notes": ["The gradients are for atoms at rest. Vzz is the tensor's principal value of largest size. A coupling is the size of eQVzz/h, for the isotope's tabulated quadrupole moment Q (Stone, IAEA, INDC(NDS)-0833, 2021). A site's number counts its element's sites in the structure's order.", "Spin–orbit coupling is left out, which can move the gradients at and beside I. In our tests it moved some heavy elements' by next to nothing, and Bi's in Bi₂Se₃ by over half.", "Our tests had no ²H, and no ¹⁴N in a molecule. Where water or a CH₃, NH₃ or NH₄ group turns, a measured coupling is an average, and can be far smaller.", "The remaining notes are on the crystal's structure and ground state.", "The gap in r²SCAN+rVV10 is typically 20 to 30% too narrow, by our tests.", "With spin–orbit coupling a gap in r²SCAN+rVV10 is usually too narrow, so it needn't be nearer the real one than the gap without."], "caution": "Some of these results are doubtful; see the notes after them.", "structure": {"cell": {"a": 13.898, "b": 15.538, "c": 4.215}, "sites": [["Cd", "2a", 0, 0, 0], ["Cd", "4g", 0.2627, 0.3903, 0], ["C", "4g", 0.0355, 0.3703, 0], ["O", "4g", 0.1005, 0.4259, 0], ["N", "4g", 0.0568, 0.6105, 0], ["H", "4g", 0.053, 0.3014, 0], ["H", "4g", 0.0783, 0.5476, 0], ["H", "4g", 0.1071, 0.6578, 0], ["I", "4g", 0.2146, 0.0281, 0], ["I", "4g", 0.2669, 0.7631, 0], ["I", "4g", 0.4768, 0.3652, 0]], "relaxed_in": "r²SCAN+rVV10", "starting_structure": "a calculated one from the Materials Cloud three-dimensional crystals database, as copied in the data set Massive Atomic Diversity"}, "values": {"sites": {"Cd1": {"Vzz_1e21_V_per_m2": -0.32, "asymmetry": 0.32}, "Cd2": {"Vzz_1e21_V_per_m2": 0.54, "asymmetry": 0.19}, "C": {"Vzz_1e21_V_per_m2": 4.17, "asymmetry": 0.53}, "O": {"Vzz_1e21_V_per_m2": -11.0, "asymmetry": 0.84, "isotope": "17O", "quadrupole_coupling_size_MHz": 6.8, "highest_NQR_line_MHz": 1.84}, "N": {"Vzz_1e21_V_per_m2": -5.43, "asymmetry": 0.28, "isotope": "14N", "quadrupole_coupling_size_MHz": 2.68, "highest_NQR_line_MHz": 2.2}, "H1": {"Vzz_1e21_V_per_m2": 2.53, "asymmetry": 0.07, "isotope": "2H", "quadrupole_coupling_size_MHz": 0.175, "highest_NQR_line_MHz": 0.135}, "H2": {"Vzz_1e21_V_per_m2": 3.05, "asymmetry": 0.17, "isotope": "2H", "quadrupole_coupling_size_MHz": 0.211, "highest_NQR_line_MHz": 0.167}, "H3": {"Vzz_1e21_V_per_m2": 3.45, "asymmetry": 0.16, "isotope": "2H", "quadrupole_coupling_size_MHz": 0.239, "highest_NQR_line_MHz": 0.188}, "I1": {"Vzz_1e21_V_per_m2": -5.74, "asymmetry": 0.93, "Vzz_axis": "along b", "isotope": "127I", "quadrupole_coupling_size_MHz": 95.5, "highest_NQR_line_MHz": 25.5}, "I2": {"Vzz_1e21_V_per_m2": -22.2, "asymmetry": 0.38, "Vzz_axis": "at 30° to the line to its nearest atom, an H", "isotope": "127I", "quadrupole_coupling_size_MHz": 370, "highest_NQR_line_MHz": 108}, "I3": {"Vzz_1e21_V_per_m2": -5.81, "asymmetry": 0.12, "Vzz_axis": "at 77° to its shortest bond (to Cd)", "isotope": "127I", "quadrupole_coupling_size_MHz": 96.6, "highest_NQR_line_MHz": 28.9}}}, "ground_state": {"method": "r²SCAN+rVV10", "program": "dft", "energy_above_hull_meV_per_atom": 62, "magnetic_order": "none"}, "notes_on_the_results": {"notes": ["By Löwdin's projections, I1's p orbital along the axis of Vzz holds 1.87 electrons, and the two across it 1.85 each on average; I2's p orbital along the axis of Vzz holds 1.94 electrons, and the two across it 1.82 each on average; I3's p orbital along the axis of Vzz holds 1.86 electrons, and the two across it 1.84 each on average. These counts move charge from anions to cations, so they compare only between sites with like neighbours, and to about 0.03 electron. In our tests an imbalance of under 0.2 electron followed the gradient poorly.", "Where the asymmetry is near 1, Vzz's sign and axis say little.", "The remaining notes are on the crystal's structure and ground state.", "The ground state's band edges weren't searched for again with spin–orbit coupling, so its gap with that may be too wide."]}, "run_times": {"this_property": ["r²SCAN+rVV10 single point with electric field gradients (42 atoms, 60 k-points): 51 s on 16 vCPUs (Intel Xeon).", "r²SCAN+rVV10 single point (42 atoms, 60 k-points): 77 s on 16 vCPUs (Intel Xeon).", "Together these used 34 vCPU-minutes."]}}